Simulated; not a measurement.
{"formula": "Li2ZrF6", "space_group": "P-31m", "property": "lattice thermal conductivity", "of": {"temperature_K": 300}, "method": {"name": "the phonons' Boltzmann equation with three-phonon, four-phonon and isotope scattering, and wave-like tunnelling between branches, on forces from r²SCAN", "program": "The DFT code, phono3py 4.13 and FourPhonon 1.3, with our own scripts for the force constants", "known_error": "In our test of r²SCAN near 300 K on 7 crystals with such strongly damped phonons, it was typically a factor of 1.4 from the measured value, and mostly too low."}, "notes": ["The conductivity is a mean over directions, for the perfect lattice as it is at 0 K, whether or not that survives to this temperature.", "The force constants were fitted to the forces in 100 randomly displaced supercells, with Born charges found by perturbation theory with r²SCAN.", "The strongest bonds set the cubic forces' share, which says little of a loosely held atom.", "The carriers' medians are weighted by the heat that each mode carries, and that of the free path needn't be the product of the other two. These medians follow whichever modes still carry the heat, so more scattering can raise them.", "Branches are counted from the lowest at each wavevector.", "The phonons' mesh has 1,331 wavevectors, and a listed mode's share of the heat is that of all its equivalent wavevectors together. The modes nearest Γ also stand for the longer waves that the mesh misses, so their shares, and those of the lowest frequencies, depend on the mesh.", "Tunnelling between branches is in the conductivity, and is left out of the shares of the heat and of the medians.", "The grains' walls are taken to scatter every phonon. The values by axis within one grain have the bulk crystal's tunnelling.", "Wavevectors q are in the reciprocal axes of the conventional cell.", "The remaining notes are on the crystal's structure and ground state.", "The gap of a halide in r²SCAN is typically 25 to 35% too narrow, by our tests."], "caution": "Some of these results are doubtful; see the notes after them.", "structure": {"cell": {"a": 4.951, "c": 4.642}, "sites": [["Li", "2c", "1/3", "2/3", 0], ["Zr", "1b", 0, 0, 0.5], ["F", "6k", 0.3304, 0, 0.2431]], "relaxed_in": "r²SCAN", "starting_structure": "a measured one from the Crystallography Open Database"}, "values": {"conductivity_W_per_m_K": 3.6, "conductivity_by_axis_W_per_m_K": {"a": 3.3, "b": 3.3, "c": 4.2}, "isotopically_pure_conductivity_W_per_m_K": 3.6, "conductivity_in_100_nm_grains_W_per_m_K": 3.1, "conductivity_by_axis_within_one_100_nm_grain_W_per_m_K": {"a": 2.9, "b": 2.9, "c": 3.6}, "frequency_below_which_heat_is_carried_in_100_nm_grains_cm-1": {"50%": 100, "90%": 249}, "percent_of_heat_by_the_lowest_three_branches_in_100_nm_grains": 61, "lattice_thermal_diffusivity_mm2_per_s": 1.1, "isochoric_heat_capacity_MJ_per_m3_K": 3.14, "heat_carriers": {"median_free_path_nm": 6.6, "median_speed_km_per_s": 2.8, "median_lifetime_ps": 2.7, "percent_of_heat_capacity_that_carries_half_the_heat": 2.2}, "frequency_below_which_heat_is_carried_cm-1": {"50%": 88, "90%": 230}, "percent_of_heat_by_frequency_cm-1": {"0 to 50": 24, "50 to 100": 33, "100 to 150": 13, "150 to 200": 15, "200 to 250": 7, "250 to 300": 2, "300 to 350": 0, "350 to 400": 1, "400 to 450": 1, "450 to 500": 2, "over 500": 3}, "percent_of_heat_by_branch": {"1": 20, "2": 23, "3": 24, "4": 2, "5": 2, "6": 5, "7 to 27": 25}, "modes_that_carry_the_most_heat": [{"branch": 3, "at": "q = (1/11, 0, 0)", "equivalent_wavevectors": 6, "frequency_cm-1": 38, "speed_km_per_s": 5.2, "lifetime_ps": 16, "percent_of_heat": 4.5}, {"branch": 3, "at": "q = (0, 0, 1/11)", "equivalent_wavevectors": 2, "frequency_cm-1": 38, "speed_km_per_s": 5.7, "lifetime_ps": 32, "percent_of_heat": 3.8}, {"branch": 3, "at": "q = (1/11, 0, 1/11)", "equivalent_wavevectors": 12, "frequency_cm-1": 57, "speed_km_per_s": 5.6, "lifetime_ps": 4.8, "percent_of_heat": 2.8}, {"branch": 2, "at": "q = (1/11, 0, 1/11)", "equivalent_wavevectors": 12, "frequency_cm-1": 33, "speed_km_per_s": 3.8, "lifetime_ps": 9.6, "percent_of_heat": 2.5}, {"branch": 2, "at": "q = (1/11, 0, 0)", "equivalent_wavevectors": 6, "frequency_cm-1": 28, "speed_km_per_s": 3.9, "lifetime_ps": 15, "percent_of_heat": 2.5}, {"branch": 1, "at": "q = (1/11, 0, 1/11)", "equivalent_wavevectors": 12, "frequency_cm-1": 28, "speed_km_per_s": 2.9, "lifetime_ps": 16, "percent_of_heat": 2.4}, {"branch": 1, "at": "q = (2/11, −1/11, 1/11)", "equivalent_wavevectors": 6, "frequency_cm-1": 46, "speed_km_per_s": 3.7, "lifetime_ps": 15, "percent_of_heat": 1.5}, {"branch": 1, "at": "q = (1/11, 0, 0)", "equivalent_wavevectors": 6, "frequency_cm-1": 21, "speed_km_per_s": 3.0, "lifetime_ps": 14, "percent_of_heat": 1.4}], "heat_capacity_weighted_anharmonic_linewidth_percent_of_frequency": 4.9, "cubic_forces_at_classical_thermal_displacements_percent_of_harmonic": 21, "four_phonon_percent_of_heat_carrying_phonons_scattering": 11, "tunnelling_percent_of_conductivity": 12}, "ground_state": {"method": "r²SCAN", "program": "dft", "energy_above_hull_meV_per_atom": 0, "magnetic_order": "none"}, "notes_on_the_results": {"notes": ["The conductivity would be 12% higher without four-phonon scattering, and unchanged in the relaxation-time approximation.", "Our own correction for the longest sound waves, which phono3py's mesh samples poorly, gives 8% of the conductivity.", "Tunnelling isn't calculated again for the mean values without four-phonon scattering, with one isotope of each element and in grains, but is held at 0.44 W/(m K).", "By the fitted force constants, the lowest optical mode at Γ is 164 cm⁻¹, with 69% of its kinetic energy on F and 29% on Zr; and the lowest mode of the waves that double the cell, at L, is 83 cm⁻¹, moving the atoms mostly perpendicular to c, with 66% of its kinetic energy on Zr and 26% on F.", "At 300 K its phonons are strongly damped. Heat then also shifts their frequencies, which is left out, and can change the value by a third or more.", "A separate calculation of its harmonic spectrum, by frozen waves, found no imaginary mode at its own wavevectors."]}, "run_times": {"this_property": ["Drawing of randomly displaced supercells: 2 s on 4 vCPUs (AMD EPYC).", "r²SCAN single point, 104 runs: from 7 s (27 atoms, 12 k-points) to 22 s (45 atoms, 12 k-points) on 4 vCPUs (AMD EPYC), summing to 23 min.", "r²SCAN DFPT permittivity and Born charges with their ground state (9 atoms, 5×5×5 k-mesh, further k-points of its own for the field's response): 6 s on 4 vCPUs (AMD EPYC).", "phono3py and FourPhonon, phonon Boltzmann transport with three-phonon scattering and randomly sampled four-phonon processes, after a fit of force constants to given forces (9 atoms, 1,331 three-phonon q-points): 5.2 min on 16 vCPUs (AMD EPYC).", "Together these used 2.9 vCPU-hours."]}}